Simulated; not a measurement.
{"formula": "GaAs", "space_group": "F-43m", "property": "the elastic constants, and the bulk, shear and Young's moduli", "method": {"name": "small strains, starting from the crystal as relaxed in revPBE+D3", "program": "our DFT code", "run_in": "revPBE+D3", "as_run": ["Our DFT code strained the relaxed crystal, in revPBE+D3."], "in_general": "The cell is strained slightly along each independent direction, its atoms are relaxed, and the elastic constants are read from the stresses, in the ground state's own method and magnetic order. The moduli are Hill's means for a dense polycrystal at 0 K. They say how a perfect crystal gives at first, and nothing of when it yields or breaks. Our DFT code, VASP or ABINIT gives the forces and stresses, and our own scripts fit the constants to them. Outside our DFT code they also relax the atoms, and they correct VASP's stress for its cutoff."}, "notes": ["Our DFT code strained the relaxed crystal, in revPBE+D3."], "structure": {"cell": {"a": 5.65}, "sites": [["Ga", "4a", 0, 0, 0], ["As", "4c", 0.25, 0.25, 0.25]], "relaxed_in": "revPBE+D3", "starting_structure": "a measured one from the Crystallography Open Database"}, "values": {"bulk_modulus_in_GPa": 70, "shear_modulus_in_GPa": 43, "Young's_modulus_in_GPa": 108}, "notes_on_the_results": {"notes": ["Elastic constants in GPa (atoms relaxed under strains of about 1%): C₁₁ = 109, C₁₂ = 51.0, C₄₄ = 56.2.", "A polycrystal, by Hill's mean: bulk modulus 70.4 GPa, shear modulus 43.2 GPa, Young's modulus 108 GPa, Poisson's ratio 0.25."]}, "run_times": {"this_calculation": ["Our DFT code, revPBE+D3 relaxation in a fixed cell for the elastic constants, 2 runs (2 atoms, 11×11×11 k-mesh, 3 steps): 12 to 29 s each on 4 vCPUs (Intel Xeon)."]}}